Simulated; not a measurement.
{"formula": "La6ScIn5", "space_group": "P2/m", "property": "relaxed structure and formation energy", "method": {"name": "r²SCAN", "program": "dft", "known_error": "On alloys and other crystals with few anions or none in our tests, it missed measured formation enthalpies by 0.05 eV per atom and volumes by 1.5% on average. Its competing phases and elements may have used any of our builds. Put on one zero, their energies agreed within 0.13 meV per atom in nine of ten, but about one magnetic run in fifty ended in another state."}, "notes": ["A learned potential took the relaxation's first steps, and DFT finished it. No distortion of lower symmetry was looked for, except any that an order of spins or orbitals brings, so the crystal may be unstable against one.", "The hull is built from a list of measured and predicted phases of these elements, in the same method. Most of those were relaxed by a learned potential and then loosely by DFT, which in a few left the potential's cell as it was.", "In our tests the cohesive energies of 22 transition metals missed by 0.4 eV per atom on average, and a compound carries its elements' errors in proportion.", "The states at the Fermi level are averaged over about 0.1 eV.", "A label such as La1 counts that element's sites, in the structure's order.", "The formation energy is relative to double hcp La, hcp Sc (ferromagnetic in r²SCAN, unlike the real metal; the moments lower that metal by about 40 meV per Sc atom) and tetragonal In.", "Our list of phases has no other structure of this formula, so none was compared.", "r²SCAN can give a metal moments that are too large, or that the real one lacks, and can choose the wrong order."], "caution": "Some of these results are doubtful; see the notes after them.", "structure": {"cell": {"a": 5.989, "b": 7.02, "c": 8.793, "beta": 97.33}, "sites": [["La", "2i", 0, 0.2654, 0], ["La", "4o", 0.2964, 0.2529, 0.6554], ["Sc", "1d", 0.5, 0, 0], ["In", "1e", 0.5, 0.5, 0], ["In", "2m", 0.2127, 0, 0.3054], ["In", "2n", 0.2039, 0.5, 0.3215]], "relaxed_in": "r²SCAN", "before_relaxation": {"source": "a calculated one from the Alexandria database", "space_group": "P2/m", "cell": {"a": 5.956, "b": 7.083, "c": 8.702, "beta": 96.67}, "sites": [["La", "2i", 0, 0.2599, 0], ["La", "4o", 0.2943, 0.2516, 0.6576], ["Sc", "1d", 0.5, 0, 0], ["In", "1e", 0.5, 0.5, 0], ["In", "2m", 0.2151, 0, 0.3085], ["In", "2n", 0.2045, 0.5, 0.3218]]}}, "values": {"formation_energy_eV_per_atom": -0.515, "energy_above_hull_meV_per_atom": 66, "cohesive_energy_eV_per_atom": 3.82, "band_gap_eV": 0.0, "states_at_fermi_level_per_eV_per_atom": 0.8, "unenhanced_sommerfeld_coefficient_mJ_per_K2_per_mol_of_atoms": 1.89, "density_g_per_cm3": 6.58, "volume_Å3_per_atom": 30.56, "magnetic_order": "antiferromagnetic", "kind_of_order_is_decided_in_this_method": false, "net_moment_μB_per_formula_unit": 0.0, "dimensions_of_bonding": 3, "is_polar": false, "nearest_neighbours_Å": {"La–La": 3.29, "La–In": 3.36, "Sc–In": 3.37}, "neighbours": {"La1": "4 La (1 at 3.29, 2 at 3.70 and 1 at 3.73 Å), 6 In (2 at 3.36, 2 at 3.38 and 2 at 3.42 Å) and 2 Sc at 3.53 Å [cuboctahedron]", "La2": "7 In at 3.39 to 3.58 Å, 4 La at 3.47 to 3.89 Å and 1 Sc at 3.59 Å", "Sc": "4 In (2 at 3.37 and 2 at 3.51 Å) and 8 La (4 at 3.53 and 4 at 3.59 Å) [cuboctahedron]", "In1": "8 La (4 at 3.42 and 4 at 3.57 Å), 2 Sc at 3.51 Å and 2 In at 3.52 Å [cuboctahedron]", "In2": "1 Sc at 3.37 Å, 8 La at 3.38 to 3.58 Å and 2 In at 3.51 Å", "In3": "8 La at 3.36 to 3.49 Å and 3 In (2 at 3.51 and 1 at 3.52 Å)"}, "lowest_mixture_of_other_formulas": [{"formula": "La5In3", "space_group": "I4/mcm", "share_of_atoms": 0.5, "formation_energy_eV_per_atom": -0.547, "structure_is_by_analogy": true}, {"formula": "LaIn", "space_group": "I4/mmm", "share_of_atoms": 0.375, "formation_energy_eV_per_atom": -0.66, "structure_is_from": "our own calculations"}, {"formula": "Sc2In", "space_group": "P6_3/mmc", "share_of_atoms": 0.125, "formation_energy_eV_per_atom": -0.477, "structure_is_from": "the Materials Project"}], "energy_above_that_mixture_meV_per_atom": 66}, "notes_on_the_results": {"notes": ["The magnetic order is undecided, since the lowest states are too close to rank with confidence."]}, "run_times": {"relaxation_and_ground_state": ["The learned potential PET-MAD, first guess at the structure, which DFT may not use (12 atoms): 11 s on 4 vCPUs (AMD EPYC).", "r²SCAN single point, 2 runs (12 atoms): 14 s (90 k-points, light settings) and 38 s (24 k-points, spin-polarised) on 4 vCPUs (AMD EPYC).", "r²SCAN single point, 25 runs (spin-polarised): from 11 s (12 atoms, 96 k-points, light settings) to 67 s (24 atoms, 140 k-points) on 16 vCPUs (AMD EPYC), summing to 13 min.", "r²SCAN relaxation (12 atoms, 120 k-points, spin-polarised, 6 steps): 53 s on 16 vCPUs (AMD EPYC).", "r²SCAN single point with band energies (24 atoms, 140 k-points, bands at 120 k-points, spin-polarised): 4.0 min on 16 vCPUs (AMD EPYC).", "Together these used 4.8 vCPU-hours."]}}